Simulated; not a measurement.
{"formula": "La6Ti2O5S8", "space_group": "P2_1/m", "property": "refractive index and optical absorption", "method": {"name": "r²SCAN by independent particles, moved to HSE06's gap, without excitons, local fields, phonons or spin–orbit coupling", "program": "dft", "known_error": "In our tests on 54 crystals with direct gaps over 1.2 eV, it missed the refractive index measured below the gap by 3% on average, while Abbe numbers were about a quarter too high, and absorption near the edge was often only half the measured."}, "notes": ["r²SCAN misplaces the f levels of La, so the transitions from or to them are unreliable.", "The onsets share the error of HSE06's gap. In our tests on 25 oxides of early transition metals to which it gave 2 to 4 eV, HSE06 missed the measured gap, mostly an edge of absorption, by 0.4 eV on average, and was usually too wide.", "The remaining notes are on the crystal's structure and ground state.", "The gap in r²SCAN is typically 20 to 30% too narrow, by our tests."], "values": {"refractive_index_at_long_wavelengths": 2.5, "electronic_permittivity": 6.23, "refractive_index_at_589_nm": 2.66, "refractive_index_at_589_nm_by_polarisation": {"along b": 2.63, "at 22° from a": 2.65, "at 15° from c": 2.71}, "birefringence_at_long_wavelengths": 0.052, "birefringence_at_589_nm": 0.076, "abbe_number": null, "onset_of_direct_absorption_at_1_per_μm_eV": 2.65, "onset_above_band_gap_eV": 0.18, "onset_of_direct_absorption_at_10_per_μm_eV": 3.23, "direct_absorption_at_589_nm_per_μm": 0, "efficiency_of_an_ideal_solar_cell_0.5_μm_thick_by_direct_absorption_percent": 9.2}, "structure": {"cell": {"a": 12.765, "b": 4.011, "c": 16.493, "beta": 97.1}, "sites": [["La", "2e", 0, 0.25, 0.1198], ["La", "2e", 0.0679, 0.25, 0.3828], ["La", "2e", 0.3958, 0.25, 0.3735], ["La", "2e", 0.6146, 0.25, 0.1026], ["La", "2e", 0.6804, 0.25, 0.8516], ["La", "2e", 0.7297, 0.25, 0.3975], ["Ti", "2e", 0.156, 0.25, 0.732], ["Ti", "2e", 0.442, 0.25, 0.7268], ["O", "2e", 0.2886, 0.25, 0.6927], ["O", "2e", 0.4541, 0.25, 0.8387], ["O", "2e", 0.5666, 0.25, 0.2817], ["O", "2e", 0.5836, 0.25, 0.7136], ["O", "2e", 0.8475, 0.25, 0.283], ["S", "2e", 0.0878, 0.25, 0.5681], ["S", "2e", 0.1969, 0.25, 0.8725], ["S", "2e", 0.2252, 0.25, 0.2312], ["S", "2e", 0.392, 0.25, 0.0348], ["S", "2e", 0.4308, 0.25, 0.5618], ["S", "2e", 0.7642, 0.25, 0.5761], ["S", "2e", 0.8872, 0.25, 0.9541], ["S", "2e", 0.9723, 0.25, 0.7452]], "relaxed_in": "r²SCAN", "starting_structure": "a calculated one from the Materials Project"}, "ground_state": {"method": "r²SCAN", "program": "dft", "energy_above_hull_meV_per_atom": 3, "magnetic_order": "none"}, "notes_on_the_results": {"notes": ["Every transition is moved up by 0.77 eV, which makes the least direct gap 2.46 eV, as in HSE06. That is also its band gap.", "The transition across r²SCAN's least direct gap, at Γ, is forbidden or nearly so: its Kane energy 2|p|²/m is under 0.01 eV. The first transition at that point whose mean Kane energy is 1 eV or more lies 1.08 eV higher.", "Some polarisation reaches 1 per μm at 2.62 eV, and at 2.73 eV all of them do, a spread of 0.11 eV. The first polarisation lies at 40° from a and the last at 42° from c, 85° apart.", "Up to 9 eV, the mean ε₂, smoothed, has a peak of 8.1 at 6.9 eV.", "The mean index rises by 0.1906 from 656 to 486 nm, for an Abbe number of 8.7, which doesn't count, since the crystal absorbs at or near those wavelengths.", "Sunlight (AM1.5G) offers 6.6 mA/cm² above the band gap of 2.46 eV, of which a film 500 nm thick on a mirror, with no reflection at its front, absorbs 4.6. With only the radiative loss of a perfect absorber with that gap, a film's efficiency would be 9.2%."]}, "run_times": {"this_property": ["HSE06 single point with band energies (42 atoms, 15 k-points, bands at 7 k-points): 78 s on 32 vCPUs (AMD EPYC).", "r²SCAN single point with independent-particle optics, 2 runs (42 atoms, 24 k-points): 44 s (1 k-point for the optics, 231 empty bands) and 20 min (325 empty bands) on 16 vCPUs (AMD EPYC).", "Together these used 6.2 vCPU-hours."]}}